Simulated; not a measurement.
{"formula": "Cs2Mn(SO4)F3", "space_group": "P2_1/c", "property": "band gap", "method": {"name": "HSE06, without phonons or spin–orbit coupling", "program": "dft", "known_error": "In our tests on 44 magnetic insulators of 3d metals, HSE06 missed the measured gap, mostly an edge of absorption, by 0.7 eV on average, and was usually too wide."}, "notes": ["Excitations within a partly filled d shell can absorb light far below this gap.", "Coordinates of k are in the reciprocal axes of the conventional cell.", "The remaining notes are on the crystal's structure and ground state.", "r²SCAN+U can choose the wrong magnetic order, or give one to a crystal that really has none."], "values": {"band_gap_eV": 3.65, "gap_type": "indirect", "valence_top_at": "zone-boundary point k = (0.5, 0.5, 0)", "conduction_bottom_at": "zone-boundary point k = (0, 0.5, 0.5)", "least_direct_gap_eV": 3.68, "least_direct_gap_at": "zone-boundary point k = (0.5, 0.5, 0)", "sizes_of_the_largest_moments_within_atomic_spheres_μB": {"Mn": 3.27}}, "structure": {"cell": {"a": 7.427, "b": 11.654, "c": 9.235, "beta": 92.79}, "sites": [["Cs", "4e", 0.2061, 0.1859, 0.3282], ["Cs", "4e", 0.286, 0.6879, 0.8208], ["Mn", "2a", 0, 0, 0], ["Mn", "2b", 0.5, 0, 0], ["S", "4e", 0.2519, 0.0023, 0.7066], ["O", "4e", 0.1048, 0.0492, 0.7936], ["O", "4e", 0.1856, 0.5924, 0.1149], ["O", "4e", 0.3303, 0.0954, 0.6244], ["O", "4e", 0.3965, 0.5491, 0.3102], ["F", "4e", 0.0254, 0.6529, 0.4627], ["F", "4e", 0.2378, 0.0042, 0.0906], ["F", "4e", 0.482, 0.1519, 0.9517]], "relaxed_in": "r²SCAN+U (U = 1.7 eV on Mn)", "starting_structure": "a measured one from the Crystallography Open Database"}, "ground_state": {"method": "r²SCAN+U", "program": "dft", "energy_above_hull_meV_per_atom": 0, "band_gap_eV": 2.04, "magnetic_order": "antiferromagnetic"}, "run_times": {"this_property": ["HSE06 single point with band energies (44 atoms, 12 k-points, bands at 6 k-points, spin-polarised): 1.8 min on 32 vCPUs (AMD EPYC)."]}}